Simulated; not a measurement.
{"formula": "K3GdAs2S8", "space_group": "C2/c", "property": "surface energy and band edges", "of": {"face": "(1 1 -1)", "terminations": ["S, with S at 0.13 Å, S at 0.52 Å, S at 0.66 Å and S at 1.27 Å beneath it as cut", "KAs, with 3 S at 0.72 Å beneath it as cut"]}, "method": {"name": "r²SCAN+rVV10 on a slab", "program": "dft"}, "notes": ["The cut breaks 11.7 K–S (3.18 to 3.71 Å), 2.0 Gd–S (2.79 to 2.83 Å) and 1.0 As–S (2.18 Å) bonds per nm², for the two new faces together.", "The slab's two sides differ, so its energy and stress are their means, and any pair of numbers is in the order of the terminations.", "The slab is bare and stoichiometric. A learned potential (PET-OMat, with Tb for Gd) chose its cut.", "The remaining notes are on the crystal's structure and ground state.", "The gap in r²SCAN+rVV10 is typically 20 to 30% too narrow, by our tests.", "r²SCAN+rVV10 can choose the wrong magnetic order, or give one to a crystal that really has none."], "caution": "Some of these results are doubtful; see the notes after them.", "values": {"mean_surface_energy_J_per_m2": null, "ionisation_energy_eV": null, "electron_affinity_eV": null}, "structure": {"cell": {"a": 10.343, "b": 18.551, "c": 8.746, "beta": 116.52}, "sites": [["K", "4a", 0, 0, 0], ["K", "4e", 0, 0.236, 0.25], ["K", "4e", 0, 0.4951, 0.25], ["Gd", "4e", 0, 0.7436, 0.25], ["As", "8f", 0.2192, 0.3781, 0.1034], ["S", "8f", 0.0122, 0.3568, 0.5186], ["S", "8f", 0.182, 0.1759, 0.65], ["S", "8f", 0.2001, 0.172, 0.0626], ["S", "8f", 0.246, 0.0085, 0.8726]], "relaxed_in": "r²SCAN+rVV10", "starting_structure": "a measured one from the Crystallography Open Database", "slab": {"atoms": 84, "thickness_A": 22.0, "surface_cell": {"a": 10.13, "b": 10.62, "gamma": 108.0}}}, "ground_state": {"method": "r²SCAN+rVV10", "program": "dft", "energy_above_hull_meV_per_atom": 0, "magnetic_order": "ferromagnetic", "kind_of_order_is_decided_in_this_method": false}, "notes_on_the_results": {"notes": ["As cut, the slab has an electric field inside, from a polar cut or from charge that passes between its sides, and it wasn't relaxed. Another termination of this face needn't have one. Such a field tilts a slab's levels, and makes its energy depend on its thickness. So its figures are unreliable, and none is given as a value.", "The remaining notes are on the crystal's structure and ground state.", "The magnetic order is undecided, since the lowest states are too close to rank with confidence."], "on_the_method": {"known_error": "None applies, since it gives no value."}}, "run_times": {"this_property": ["The learned potential PET-OMat, first guess at the structure, which DFT may not use (28 atoms): 10 s on 4 vCPUs (AMD EPYC).", "The learned potential PET-OMat, screening and relaxations of candidate slabs, 6 runs: from 78 s (at most 96 atoms, 1 face) to 6.0 min (at most 96 atoms, 13 faces) on 16 vCPUs, summing to 16 min.", "r²SCAN+rVV10 relaxation in a fixed cell, 4 runs (4 k-points, spin-polarised, cell with vacuum): from 9.8 min (56 atoms, 7 steps) to 2.4 h (84 atoms, 28 steps) on 16 vCPUs, summing to 3.5 h.", "r²SCAN+rVV10 single point, 15 runs (spin-polarised): from 48 s (28 atoms, 16 k-points) to 34 min (28 atoms, 330 k-points) on 16 vCPUs, summing to 2.5 h.", "r²SCAN+rVV10 single point, 5 runs (84 atoms, spin-polarised, cell with vacuum): from 31 min (36 k-points) to 68 min (4 k-points) on 32 vCPUs, summing to 3.8 h.", "r²SCAN+rVV10 single point with band energies, 3 runs (spin-polarised): from 65 s (28 atoms, 12 k-points, bands at 1 k-point) to 21 min (84 atoms, 6 k-points, bands at 17 k-points, cell with vacuum) on 16 vCPUs (AMD EPYC), summing to 38 min.", "HSE06 single point, 3 runs (spin-polarised): from 4.7 min (28 atoms, 12 k-points) to 70 min (56 atoms, 4 k-points, cell with vacuum) on 32 vCPUs, summing to 2.0 h.", "Together these used 298 vCPU-hours.", "These runs were for 6 cuts of its faces together."]}}